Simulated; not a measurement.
{"formula": "Sr6Y2Al4O15", "space_group": "C2", "property": "self-trapping of a carrier as a small polaron", "of": {"carrier": "electron"}, "method": {"name": "r²SCAN supercell at one k-point, searched from several distortions in PBEsol, with the carrier's self-interaction avoided by taking its energy from an orbital of the distorted, neutral cell and its forces from a run with a twentieth of it, and corrected for the cell's size", "program": "VASP 6.6.1, with our DFT code for the permittivities, and pydefect 0.10.1 for the correction", "known_error": "In 34 cases in oxides and halides, of which only three were free holes, it agreed with measurement on whether a carrier traps itself."}, "notes": ["The remaining notes are on the crystal's structure and ground state.", "The gap in r²SCAN is typically 20 to 30% too narrow, by our tests."], "caution": "Some of these results are doubtful; see the notes after them.", "structure": {"cell": {"a": 17.58, "b": 5.733, "c": 7.697, "beta": 90.75}, "sites": [["Sr", "2a", 0, 0, 0], ["Sr", "2b", 0, 0.9351, 0.5], ["Sr", "4c", 0.1591, 0.5644, 0.9671], ["Sr", "4c", 0.1733, 0.5451, 0.5042], ["Y", "4c", 0.157, 0.0404, 0.2463], ["Al", "4c", 0.0131, 0.5004, 0.2267], ["Al", "4c", 0.1907, 0.0521, 0.7561], ["O", "2a", 0, 0.5037, 0], ["O", "4c", 0.0432, 0.2159, 0.272], ["O", "4c", 0.0706, 0.6136, 0.6918], ["O", "4c", 0.0883, 0.7039, 0.2589], ["O", "4c", 0.1371, 0.0324, 0.9481], ["O", "4c", 0.1592, 0.0398, 0.5372], ["O", "4c", 0.2399, 0.3199, 0.7667], ["O", "4c", 0.2393, 0.3293, 0.2269]], "relaxed_in": "r²SCAN", "starting_structure": "a calculated one from the Materials Project"}, "values": {"trapping_energy_eV": null}, "ground_state": {"method": "r²SCAN", "program": "our DFT code", "energy_above_hull_meV_per_atom": 0, "magnetic_order": "none"}, "notes_on_the_results": {"notes": ["The supercell has 81 atoms, and its images lie 9.6 Å apart. In that cell, at one k-point, VASP relaxed five starting distortions with PBEsol, and then with r²SCAN the two lowest that stayed localised. In r²SCAN, at that k-point, the undistorted cell's lowest empty orbital is 42% on O, 32% on Sr and 22% on Y, counting only what lies within spheres about the atoms, which would miss much of it if it is s-like. The electron's level is the energy of the lowest empty orbital of the distorted, neutral cell.", "The numbers below aren't settled, and the electron may not be trapped at all, since it is spread over many atoms, and bound only by the correction for the cell's size.", "The electron traps itself, and gains 0.24 eV over a free one at the conduction-band bottom. Its level lies 2.03 eV below that edge, and the distortion costs 1.79 eV of that.", "14% of its orbital is on one O, with 33% in all on four more O, 10% on one Al and 7% on one Sr, up to 4.6 Å away. The first O's bond to Al, of 1.77 Å, lengthens by 0.04 Å, its bond to Y, of 2.32 Å, shortens by 0.10 Å, and its 3 bonds to Sr, of 2.46 to 3.08 Å, change by between −0.21 and +0.21 Å. The O moves 0.34 Å relative to those neighbours.", "These energies already include pydefect's correction for the cell's small size, mostly for the ions' polarisation beyond it. It lowers the electron's energy by 0.47 eV and deepens its level by 0.92 eV, but those parts depend on the supercell, and only the totals belong to the crystal. The correction uses a high-frequency permittivity of 3.2 to 3.3 by axis, and a static permittivity of 12 to 21 by axis.", "Other starting structures left the electron on a single Y (one with 6 O neighbours), 0.19 eV higher. A lower state may have been missed, since the starting structures covered three of the four sites of Sr.", "Hopping barrier: not settled, since the carrier's equivalent sites lie too far apart for this cell."]}, "run_times": {"this_property": ["Our DFT code, r²SCAN single point (27 atoms, 24 k-points): 18 s on 4 vCPUs (Intel Xeon).", "Our DFT code, r²SCAN DFPT Γ-point phonons, permittivity and Born charges with their ground state (27 atoms, 24 k-points, 48-point k-mesh for the field's response in a reduced basis): 33 min on 16 vCPUs (Intel Xeon).", "pydefect, finite-size charge corrections, 4 runs: 5 to 7 s each on 4 vCPUs (AMD EPYC), summing to 24 s."]}}